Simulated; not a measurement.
{"formula": "CaRu2GeSi", "space_group": "I4mm", "property": "plasma frequency and Fermi velocity", "method": {"name": "r²SCAN", "program": "The DFT code and BoltzTraP2 26.3.1", "known_error": "In our tests on 28 metals, its plasma frequencies missed the measured ones by 13% in the median and were mostly too high, most of all in the magnets Fe and FeSn, at 1.7 and 2.6 times the measured."}, "notes": ["BoltzTraP2 interpolated the bands from 264 irreducible k-points. The sums over the Fermi surface are at 300 K, without spin–orbit coupling. The plasma frequency is Drude's, unscreened. All electrons are taken to have one mean free path λ, which isn't calculated. Correlations that make electrons heavier are left out."], "structure": {"cell": {"a": 4.219, "c": 9.787}, "sites": [["Ca", "2a", 0, 0, 0], ["Ru", "4b", 0, 0.5, 0.2464], ["Ge", "2a", 0, 0, 0.3708], ["Si", "2a", 0, 0, 0.6403]], "relaxed_in": "r²SCAN", "starting_structure": "a calculated one from the Open Quantum Materials Database"}, "values": {"plasma_frequency_eV": 2.93, "rms_fermi_velocity_1e5_m_per_s": 4.23, "resistivity_times_mean_free_path_1e-16_ohm_m2": 25.0, "lowest_plasma_frequency_eV": 1.98, "highest_plasma_frequency_eV": 3.3, "resistivity_times_mean_free_path_along_best_axis_1e-16_ohm_m2": 20.3, "resistivity_times_mean_free_path_along_worst_axis_1e-16_ohm_m2": 47.0}, "ground_state": {"method": "r²SCAN", "program": "dft", "energy_above_hull_meV_per_atom": 0, "magnetic_order": "none"}, "notes_on_the_results": {"notes": ["The plasma frequency is 3.30 eV in the ab plane and 1.98 along c, with a root mean square of 2.93. On their own k-mesh, these sums have 0.32 states per eV and atom at the Fermi level.", "The resistivity times λ is 20.3 × 10⁻¹⁶ Ω m² in the ab plane and 47.0 along c, with a harmonic mean of 25.0."]}, "run_times": {"this_property": ["r²SCAN single point with band energies, 3 runs (5 atoms, 512 k-points): from 17 s (bands at 89 k-points) to 29 s (bands at 264 k-points) on 4 vCPUs (AMD EPYC), summing to 72 s.", "BoltzTraP2, band interpolation and Boltzmann transport, 2 runs (5 atoms, 5 bands): 4 s (89 irreducible k-points) and 5 s (264 irreducible k-points) on 4 vCPUs (Intel Xeon).", "Together these used 5.4 vCPU-minutes."]}}